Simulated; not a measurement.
{"formula": "YNbC2", "space_group": "Pnma", "property": "Bader charges", "method": {"name": "r²SCAN, with Bader's analysis of the density", "program": "our DFT code", "known_error": "In our tests on over 100 crystals, our DFT code's and VASP's mean charges of an element differed by 0.01 e in the median, and by about 0.3 e at most, in perchlorates, where our DFT code's match a calculation with all the electrons."}, "notes": ["Sites are numbered by element in the order of the structure's list, and are given only where an element's atoms differ by 0.05 e or more.", "A Bader charge is not an oxidation state: in a salt it's usually smaller, and in an alloy it also counts how the atoms share the space.", "Our own script averages the atoms' charges, and gives any maximum of the density on a bond between two like atoms of a non-metal or metalloid to those atoms.", "Electrons between the atoms, as in an electride, count as an atom's unless the density has a maximum there."], "structure": {"cell": {"a": 5.75, "b": 3.503, "c": 11.085}, "sites": [["Y", "4c", 0.086, 0.25, 0.14], ["Nb", "4c", 0.4037, 0.25, 0.893], ["C", "4c", 0.1479, 0.25, 0.7524], ["C", "4c", 0.2216, 0.25, 0.4823]], "relaxed_in": "r²SCAN", "starting_structure": "a calculated one from the Alexandria database"}, "values": {"mean_charges_e": {"Y": 1.85, "Nb": 1.8, "C": -1.83}, "charges_of_unlike_sites_e": {"C1": -1.78, "C2": -1.87}, "mean_basin_volumes_Å3": {"Y": 13.4, "Nb": 12.1, "C": 15.1}}, "ground_state": {"method": "r²SCAN", "program": "our DFT code", "energy_above_hull_meV_per_atom": 46, "magnetic_order": "none"}, "run_times": {"this_property": ["Our DFT code, r²SCAN single point with Bader charges (16 atoms, 420 k-points): 10 s on 16 vCPUs (AMD EPYC)."]}}